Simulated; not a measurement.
{"formula": "Li2PbO3", "space_group": "C2/c", "property": "band gap under pressure", "method": {"name": "r²SCAN, from cells of slightly less and more volume with the shape and atoms relaxed, at 0 K", "program": "dft", "known_error": "In our tests of r²SCAN on nine mostly stiff crystals without moments, the gap's dE/d ln V was on average 1.0 eV from the measured one and its dE/dP 7 meV per GPa, though a soft crystal's error per GPa can be many times that."}, "notes": ["The slopes leave out spin–orbit coupling, which can change them.", "The remaining notes are on the crystal's structure and ground state.", "The gap in r²SCAN is typically 20 to 30% too narrow, by our tests."], "structure": {"cell": {"a": 5.478, "b": 9.491, "c": 10.162, "beta": 100.23}, "sites": [["Li", "4c", 0.25, 0.25, 0], ["Li", "4e", 0, 0.5849, 0.25], ["Li", "8f", 0.2286, 0.4245, 0.4988], ["Pb", "4e", 0, 0.2488, 0.25], ["Pb", "4e", 0, 0.9162, 0.25], ["O", "8f", 0.121, 0.0819, 0.1287], ["O", "8f", 0.1292, 0.4109, 0.1249], ["O", "8f", 0.131, 0.2463, 0.6285]], "relaxed_in": "r²SCAN", "starting_structure": "a calculated one from the Open Quantum Materials Database"}, "values": {"gap_slope_with_pressure_meV_per_GPa": 26.1, "gap_slope_with_log_volume_eV": -2.16, "least_direct_gap_slope_with_log_volume_eV": -2.69, "hydrostatic_bulk_modulus_GPa": 82.7}, "ground_state": {"method": "r²SCAN", "program": "dft", "energy_above_hull_meV_per_atom": 9, "band_gap_eV": 2.13, "band_gap_with_spin_orbit_eV": 2.14, "magnetic_order": "none"}, "notes_on_the_results": {"notes": ["With 2% less and more volume (steps of 0.02 in ln V), and the shape and atoms relaxed, the pressure changes by +1.73 and −1.57 GPa, which is a bulk modulus of 82.7 GPa. Each 1% of volume changes a by 0.24%, b by 0.31% and c by 0.46%, and the angles too.", "The r²SCAN gap changes by +43 meV when squeezed and by −43 meV when stretched, so dE/d ln V is −2.16 eV and dE/dP is 26.1 meV per GPa.", "The least direct gap changes by +54 meV when squeezed and by −54 meV when stretched, so its dE/d ln V is −2.69 eV and its dE/dP is 32.6 meV per GPa.", "The remaining notes are on the crystal's structure and ground state.", "The crystal lies 9 meV per atom above another structure of this formula, one from the Materials Project in space group C2/c too but with its atoms arranged differently."]}, "run_times": {"this_property": ["r²SCAN relaxation in a fixed cell, 7 runs (24 atoms, 144 k-points): from 12 s (1 step) to 22 s (5 steps) on 16 vCPUs (AMD EPYC), summing to 2.1 min.", "r²SCAN single point with band energies, 3 runs (24 atoms, bands at 60 k-points): from 9 s (45 k-points) to 10 s (40 k-points) on 16 vCPUs (AMD EPYC), summing to 28 s.", "Together these used 42 vCPU-minutes."]}}